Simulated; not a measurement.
{"formula": "LuVO4", "space_group": "I4_1/amd", "property": "the optical frequencies, with the atoms that move in each", "method": {"name": "lattice dynamics at Γ, starting from the crystal as relaxed in r²SCAN+D3", "program": "our DFT code", "run_in": "r²SCAN+D3", "as_run": ["Our DFT code calculated the vibrations at Γ by perturbation theory in r²SCAN+D3, for the relaxed crystal."], "in_general": "The harmonic frequencies at the zone centre of the primitive cell are calculated in the ground state's own method and magnetic order, for a metal or an insulator. They leave out the longitudinal shift, anharmonicity and the rest of the zone, so they can't show that a crystal is stable. Against 15 or more crystals' measurements, r²SCAN's and HSE06's highest frequency was typically 2 or 3% off, more if soft. Our DFT code gives the force constants, or VASP the forces on displaced atoms, from which our own scripts take them. The scripts impose the crystal's symmetry and the acoustic sum rule, and find the modes."}, "notes": ["Our DFT code calculated the vibrations at Γ by perturbation theory in r²SCAN+D3, for the relaxed crystal."], "structure": {"origin_choice": 2, "cell": {"a": 6.995, "c": 6.203}, "sites": [["Lu", "4a", 0, 0.75, 0.125], ["V", "4b", 0, 0.25, 0.375], ["O", "16h", 0, 0.0628, 0.1994]], "relaxed_in": "r²SCAN+D3", "starting_structure": "a measured one from the Crystallography Open Database"}, "values": {"lowest_optical_vibration_at_Γ_in_cm⁻¹": 90, "highest_vibration_at_Γ_without_the_longitudinal_shift_in_cm⁻¹": 929}, "notes_on_the_results": {"notes": ["Optical vibrations at Γ in cm⁻¹, each with the element that has the largest share of its kinetic energy: 90 (100% O), 109 (×2, 85% Lu), 116 (97% Lu), 158 (×2, 86% O), 184 (×2, 36% O), 187 (100% O), 192 (50% O), 245 (×2, 93% O), 256 (×2, 49% O), 265 (100% O), 272 (50% O), 316 (×2, 80% O), 358 (100% O), 382 (100% O), 398 (×2, 87% O), 452 (64% O), 458 (100% O), 497 (79% O), 805 (×2, 69% O), 834 (64% O), 848 (70% O), 863 (×2, 72% O), 909 (100% O), 929 (100% O). In a polar crystal these are the transverse frequencies.", "Each element's frequency in cm⁻¹, if one of its atoms moved in every primitive cell, all in step, with the other atoms held, as a root mean square over sites and directions: Lu 135, V 518 and O 511. The root mean square of all the frequencies at Γ, with the three acoustic ones as zero, is 471 cm⁻¹."]}, "run_times": {"this_calculation": ["Our DFT code, r²SCAN+D3 DFPT Γ-point phonons with their ground state (12 atoms, 4×4×4 k-mesh): 10 s on 16 vCPUs (AMD EPYC)."]}}